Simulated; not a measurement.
{"formula": "CoSeO4·H2O", "space_group": "C2/c", "property": "altermagnetism and spin splitting", "method": {"name": "r²SCAN+U (U = 2.3 eV on Co)", "program": "dft", "known_error": "Its classing of a given order agreed with a second analysis for all 137 antiferromagnets in our tests, so it is as sure as the calculated order and structure."}, "notes": ["The remaining notes are on the crystal's structure and ground state.", "In our tests on oxides, the gap in r²SCAN with a U missed measured ones by 0.5 eV on average, and was about as often too wide as too narrow.", "r²SCAN+U can choose the wrong magnetic order, or give one to a crystal that really has none."], "values": {"is_altermagnet": false, "largest_spin_moment_within_a_sphere_μB": 2.62, "best_other_order_less_best_altermagnet_meV_per_magnetic_atom": -4.1}, "structure": {"cell": {"a": 7.064, "b": 8.055, "c": 7.563, "beta": 116.59}, "sites": [["Co", "4c", 0.25, 0.25, 0], ["H", "8f", 0.0792, 0.0473, 0.7013], ["Se", "4e", 0, 0.4133, 0.25], ["O", "4e", 0, 0.8801, 0.25], ["O", "8f", 0.0108, 0.2977, 0.0765], ["O", "8f", 0.2154, 0.4691, 0.8482]], "relaxed_in": "r²SCAN+U (U = 2.3 eV on Co)", "starting_structure": "a calculated one from the Materials Project"}, "ground_state": {"method": "r²SCAN+U", "program": "dft", "energy_above_hull_meV_per_atom": 0, "magnetic_order": "antiferromagnetic"}, "notes_on_the_results": {"notes": ["In the calculated order, spins are opposed in all of the Co–Co pairs at 3.85 Å and in all at 5.36 Å. The real crystal's pattern can be another.", "It isn't an altermagnet, since a translation takes one spin's atoms to the other's, which makes the two spins' bands the same at every k-point. Of the orders that were searched, the best altermagnet lies 4.1 meV per Co higher. That compares the best order of each sort on the structure and k-points of the search's rougher runs, and so leaves out what each gains by relaxing."]}}